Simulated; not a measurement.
{"series": "Ions by the loss of L from Ru(cod)L (L neutral), in the gas", "what_changes": "the ligand L", "about": "These values are gathered from the members' own records, and the series may have further members that aren't given here. A pair of members is compared in the methods that have both. The methods disagree on it if two put it in opposite orders, each by more than any stated margin, and it's otherwise too close to tell if one is within that margin. Signs are counted likewise. A percentage is null where the mean size is within the margin. Agreement between methods doesn't show that they're right.", "quantities": [{"quantity": "the threshold at 0 K of dissociative ionisation, in eV", "methods_and_checks": ["A threshold is the least energy that an electron has to bring for the parts at rest, with no barrier or resonance calculated, and a negative one means that the step gives out energy. Single points in PySCF, in a triple-zeta basis with diffuse functions (quadruple zeta for CCSD(T)), on ωB97X-D3(BJ) structures, with a shared spin–orbit shift and, unless the value is vertical, zero-point energy. A member may never have been made. Each ion has the lowest form that any start reached. Other isomers weren't searched for, and may lie lower. The check that follows covers only the members that are marked as within it. On 16 measured thresholds of dissociative ionisation (of halomethanes, three hydrides and three carbonyls), ωB97M-V is off by a mean of 0.25 eV (2.1%), which passes the limit of 3% that was set beforehand, as do its trends."], "members": [{"member": "e⁻ + Ru(C6H6)(cod) → Ru(cod)⁺ + C6H6 + 2 e⁻ (L = C6H6, benzene)", "ωB97M-V": 8.58, "PBE0-D3(BJ)": 8.44, "r²SCAN-D4": 8.54, "B2GP-PLYP-D3(BJ)": 9.17}, {"member": "e⁻ + Ru(PhEt)(cod) → Ru(cod)⁺ + PhEt + 2 e⁻ (L = PhEt, ethylbenzene)", "ωB97M-V": 8.72, "PBE0-D3(BJ)": 8.56, "r²SCAN-D4": 8.63, "B2GP-PLYP-D3(BJ)": 9.31}, {"member": "e⁻ + Ru(cod)(CO) → Ru(cod)⁺ + CO + 2 e⁻ (L = CO, carbonyl)", "note": "ωB97M-V lies 0.32 eV outside the other functionals' range for this value, so the main value is unsure. In smaller compounds of transition metals where it did so, CCSD(T) usually lay towards the others.", "ωB97M-V": 7.58, "PBE0-D3(BJ)": 7.9, "r²SCAN-D4": 8.14, "B2GP-PLYP-D3(BJ)": 8.26}], "agreement": {"margin": 0.05, "all methods": {"on_each_member's_sign": {"agree": 3, "disagree": 0}, "on_each_pair's_order": {"agree": 3, "disagree": 0}}, "PBE0-D3(BJ) against ωB97M-V": {"on_each_member's_sign": {"agree": 3, "disagree": 0}, "on_each_pair's_order": {"agree": 3, "disagree": 0}, "mean_difference": 0.00667, "mean_absolute_difference_as_percent_of_the_mean_size": 2.5, "mean_absolute_difference_in_changes_between_members_as_percent_of_their_mean_size": 42.1}, "r²SCAN-D4 against ωB97M-V": {"on_each_member's_sign": {"agree": 3, "disagree": 0}, "on_each_pair's_order": {"agree": 3, "disagree": 0}, "mean_difference": 0.143, "mean_absolute_difference_as_percent_of_the_mean_size": 2.8, "mean_absolute_difference_in_changes_between_members_as_percent_of_their_mean_size": 57.0}, "B2GP-PLYP-D3(BJ) against ωB97M-V": {"on_each_member's_sign": {"agree": 3, "disagree": 0}, "on_each_pair's_order": {"agree": 3, "disagree": 0}, "mean_difference": 0.62, "mean_absolute_difference_as_percent_of_the_mean_size": 7.5, "mean_absolute_difference_in_changes_between_members_as_percent_of_their_mean_size": 7.9}}}, {"quantity": "the threshold at 0 K of dissociative attachment, with the electron on what remains, in eV", "methods_and_checks": ["A threshold is the least energy that an electron has to bring for the parts at rest, with no barrier or resonance calculated, and a negative one means that the step gives out energy. Single points in PySCF, in a triple-zeta basis with diffuse functions (quadruple zeta for CCSD(T)), on ωB97X-D3(BJ) structures, with a shared spin–orbit shift and, unless the value is vertical, zero-point energy. A member may never have been made. Each ion has the lowest form that any start reached. Other isomers weren't searched for, and may lie lower. Thresholds of attachment aren't checked against measurements."], "members": [{"member": "e⁻ + Ru(C6H6)(cod) → Ru(cod)⁻ + C6H6 (L = C6H6, benzene)", "ωB97M-V": 2.47, "PBE0-D3(BJ)": 2.25, "r²SCAN-D4": 2.26, "B2GP-PLYP-D3(BJ)": 2.73}, {"member": "e⁻ + Ru(PhEt)(cod) → Ru(cod)⁻ + PhEt (L = PhEt, ethylbenzene)", "ωB97M-V": 2.62, "PBE0-D3(BJ)": 2.37, "r²SCAN-D4": 2.36, "B2GP-PLYP-D3(BJ)": 2.86}, {"member": "e⁻ + Ru(cod)(CO) → Ru(cod)⁻ + CO (L = CO, carbonyl)", "ωB97M-V": 1.47, "PBE0-D3(BJ)": 1.7, "r²SCAN-D4": 1.87, "B2GP-PLYP-D3(BJ)": 1.81}], "agreement": {"margin": 0.05, "all methods": {"on_each_member's_sign": {"agree": 3, "disagree": 0}, "on_each_pair's_order": {"agree": 3, "disagree": 0}}, "PBE0-D3(BJ) against ωB97M-V": {"on_each_member's_sign": {"agree": 3, "disagree": 0}, "on_each_pair's_order": {"agree": 3, "disagree": 0}, "mean_difference": -0.08, "mean_absolute_difference_as_percent_of_the_mean_size": 10.7, "mean_absolute_difference_in_changes_between_members_as_percent_of_their_mean_size": 41.7}, "r²SCAN-D4 against ωB97M-V": {"on_each_member's_sign": {"agree": 3, "disagree": 0}, "on_each_pair's_order": {"agree": 3, "disagree": 0}, "mean_difference": -0.0233, "mean_absolute_difference_as_percent_of_the_mean_size": 13.3, "mean_absolute_difference_in_changes_between_members_as_percent_of_their_mean_size": 57.4}, "B2GP-PLYP-D3(BJ) against ωB97M-V": {"on_each_member's_sign": {"agree": 3, "disagree": 0}, "on_each_pair's_order": {"agree": 3, "disagree": 0}, "mean_difference": 0.28, "mean_absolute_difference_as_percent_of_the_mean_size": 12.8, "mean_absolute_difference_in_changes_between_members_as_percent_of_their_mean_size": 8.7}}}]}